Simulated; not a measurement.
{"formula": "Ba5IrAg2", "space_group": "C2/c", "property": "electric field gradients and quadrupole couplings", "method": {"name": "r²SCAN", "program": "dft", "known_error": "These runs use's own PAW data, which differ from the ground state's."}, "notes": ["The gradients are for atoms at rest. Vzz is the tensor's principal value of largest size. A coupling is the size of eQVzz/h, for the isotope's tabulated quadrupole moment Q (Stone, IAEA, INDC(NDS)-0833, 2021). A site's number counts its element's sites in the structure's order.", "Spin–orbit coupling is left out, which can move the gradients at and beside Ir. In our tests it moved some heavy elements' by next to nothing, and Bi's in Bi₂Se₃ by over half."], "caution": "Some of these results are doubtful; see the notes after them.", "structure": {"cell": {"a": 19.59, "b": 7.795, "c": 8.746, "beta": 97.56}, "sites": [["Ba", "4e", 0, 0.0797, 0.25], ["Ba", "8f", 0.1043, 0.3774, 0.9261], ["Ba", "8f", 0.2168, 0.0705, 0.3018], ["Ir", "4c", 0.25, 0.25, 0], ["Ag", "8f", 0.1004, 0.2027, 0.5685]], "relaxed_in": "r²SCAN", "starting_structure": "a calculated one from the Alexandria database"}, "values": {"sites": {"Ba1": {"Vzz_1e21_V_per_m2": -5.7, "asymmetry": 0.31, "isotope": "137Ba", "quadrupole_coupling_size_MHz": 32.5, "highest_NQR_line_MHz": 16.5}, "Ba2": {"Vzz_1e21_V_per_m2": 5.38, "asymmetry": 0.86, "isotope": "137Ba", "quadrupole_coupling_size_MHz": 30.7, "highest_NQR_line_MHz": 17.1}, "Ba3": {"Vzz_1e21_V_per_m2": -8.14, "asymmetry": 0.27, "isotope": "137Ba", "quadrupole_coupling_size_MHz": 46.4, "highest_NQR_line_MHz": 23.5}, "Ir": {"Vzz_1e21_V_per_m2": 6.22, "asymmetry": 0.35, "Vzz_axis": "towards a neighbouring Ba", "isotope": "191Ir", "quadrupole_coupling_size_MHz": 123, "highest_NQR_line_MHz": 62.6}, "Ag": {"Vzz_1e21_V_per_m2": 3.92, "asymmetry": 0.64}}}, "ground_state": {"method": "r²SCAN", "program": "dft", "energy_above_hull_meV_per_atom": 47, "magnetic_order": "none"}, "notes_on_the_results": {"notes": ["By Löwdin's projections in the DFT code, Ir's d orbitals hold 8.34 electrons, and dxy + dx²−y² − (dxz + dyz)/2 − dz² is +0.04, with z along the axis of Vzz. These counts move charge from anions to cations, so they compare only between sites with like neighbours, and to about 0.03 electron. A positive imbalance makes Vzz more positive, but uneven p orbitals, which aren't counted, often outweigh it.", "The gradient at Ir is less sure than the known error says.", "At Ba1, Ba2, Ba3 and Ag, a coarser mesh of k-points may change the gradient by up to a quarter, or by 0.04 × 10²¹ V/m² where it is small.", "Where the asymmetry is near 1, Vzz's sign and axis say little."]}, "run_times": {"this_property": ["r²SCAN single point with electric field gradients (16 atoms, 320 k-points): 76 s on 16 vCPUs (Intel Xeon).", "r²SCAN single point with electric field gradients on a coarser k-mesh as a check (16 atoms, 162 k-points): 2.5 min on 4 vCPUs (Intel Xeon).", "r²SCAN single point (16 atoms, 162 k-points): 30 s on 16 vCPUs (AMD EPYC).", "Together these used 38 vCPU-minutes."]}}